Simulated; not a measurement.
{"material": "amorphous SiO₂/largely crystalline HfO₂ with an oxide layer of 50% Al and 50% Be, at 3.6×10¹⁴ cations/cm²", "family": "thinner and thicker dipole layers between amorphous silica and largely crystalline hafnia", "design": {"dopant": "Be", "codopant": "Al", "share": 50, "cations": 4}, "added_cations_1e14_per_cm2": {"Al": 1.81, "Be": 1.81}, "method": "Learned potentials made this structure. NEP89 quenched the two films, and PET-MAD relaxed them, and then, with every mass set to 25 u, melted the middle of the stack at 5000 K, held it at 3200 K for 4.5 ps, cooled it to 1400 K in 9 ps and then to 100 K, and relaxed it. r²SCAN at 500 eV (PAW, Γ point, dipole correction) then relaxed it for up to 12 steps, towards 0.12 eV/Å. Atoms tagged 0 stayed where the potentials put them, and those tagged 2 moved as one body. The undoped stacks' and crystalline oxides' values were calculated beforehand in the DFT code, with the same PAW files. A threshold shift is the vacuum step of a blank, which is the same stack with a layer of HfO₂, less this stack's. The blank's layer has as many cations as this one. What HSE06 adds to the blank is taken from a blank with eight. No cell was tested for whether bonds still join the silica to the hafnia.", "check_against_measurements": "At this dose the method failed its check. With La, Al and Y, mean shifts from the blank were 0.165 V off, where predicting no shift gives 0.166, though the three came out in the measured order. From the stack with no layer, which wasn't the check's zero, they were 0.05 V off. The measured values were interpolated or scaled from other doses, and the other elements and quantities are unchecked at this one. Measured with Al alone, in other stacks: +40 mV for each 10¹⁴/cm² (Suarez-Segovia et al., IEEE Electron Device Letters), and +0.12 V for 0.56 nm of its oxide (Zheng et al., IEEE Transactions on Electron Devices, 2022). No measured shift was compared for Be.", "limits": "There is no silicon channel, gate metal or fixed charge, and the layer was put at the interface by hand. The potentials have no explicit long-range electrostatics. PET-MAD's energies favour large dipoles more than r²SCAN's do, so it probably exaggerates differences between layers. The slab's free faces can set its gap. The melt's height is fixed by an assumed volume for each oxide, which the added thickness mostly repeats.", "note": "This is one small glass. Its step scatters from glass to glass by 0.6 to 1.2 V, depending on the layer, so only the mean of many is a prediction. A state's shares are as the DFT code divides it among the atoms, and another division would give other shares.", "zero_of_the_shifts": "The blank only adds HfO₂ to HfO₂, which should shift nothing, yet its vacuum step lies 0.21 ± 0.05 V from that of the stack with no layer, for an unknown cause. So the zero of these shifts is unsure by about that much, and those from the blank were mostly more negative than the measured ones.", "threshold_shift_of_all_cells_V": {"mean": 0.135, "standard_error": 0.071, "cells": 126, "mean_from_the_stack_with_no_layer": 0.341}, "r2SCAN": {"vacuum_step_hafnia_less_silica_eV": -2.075, "slab_gap_eV": 2.46, "highest_filled_state_shares": {"O": 0.92, "Si": 0.08, "Hf": 0.0, "Be": 0.0, "Al": 0.0}, "lowest_empty_state_shares": {"O": 0.41, "Si": 0.0, "Hf": 0.59, "Be": 0.0, "Al": 0.0}, "threshold_shift_V": 0.196, "largest_force_left_eV_per_angstrom": 0.068, "dopants": {"Al": {"effective_coordination_number": 4.42, "oxygen_bond_angstrom": 1.853, "share_of_its_oxygens_on_Si": 0.78, "share_of_its_oxygens_on_Hf": 0.56}, "Be": {"effective_coordination_number": 2.69, "oxygen_bond_angstrom": 1.545, "share_of_its_oxygens_on_Si": 0.33, "share_of_its_oxygens_on_Hf": 0.67}}, "Si_O_Si_bridges": 38, "oxygens_on_one_Si": 19, "O_O_bonds": 0}, "structure_from_the_learned_potentials": {"cell_angstrom": [10.5, 10.5, 27.0], "elements": "O Si Si O O Si Si O O Si O O O O O O Si Si O O O O O Si O O O O O Si O O Si Si Si O O O O O Si O Si O O Si O Si O O O O O O Si Si Si O Si O Si O O O O O Si Si Si O O O O O Hf O O O O O Hf O Hf O Hf O O O O Hf O O O O O Hf O Hf Hf O Hf O O Hf Hf O O O O Hf O O Hf O O Hf Hf O Hf Hf O Hf Hf O O O Hf O O O O Hf O Hf O O Hf Hf O O O O O O O O Be O O O Al Al Be", "tags": "100010010110110111110011000011111010011100101100100110011100101100100111222212212121221211222221122221211212112212211212111111212112211222111111111111111", "positions_angstrom": [[3.503, 3.193, 9.936], [0.858, 0.258, 6.416], [0.683, 7.931, 6.068], [0.767, 7.976, 7.699], [8.728, 6.391, 13.807], [5.648, 7.048, 6.323], [1.409, 3.101, 6.482], [0.215, 5.867, 12.262], [6.904, 7.275, 5.271], [2.45, 3.152, 11.174], [0.12, 8.736, 12.598], [8.52, 2.298, 7.944], [2.824, 2.18, 12.398], [7.487, 2.21, 12.635], [2.857, 6.079, 7.788], [3.033, 0.737, 9.719], [1.682, 5.941, 11.642], [6.706, 2.604, 15.65], [8.649, 7.721, 11.229], [2.358, 8.654, 9.509], [10.346, 3.455, 6.223], [1.143, 9.414, 5.534], [1.028, 2.74, 10.647], [9.617, 9.03, 11.404], [4.306, 6.373, 5.667], [8.108, 4.556, 6.722], [7.948, 8.412, 7.355], [8.141, 2.042, 5.471], [8.899, 10.45, 11.751], [8.088, 2.948, 9.337], [7.24, 5.181, 11.757], [4.048, 6.668, 10.34], [5.988, 9.193, 10.849], [8.178, 8.204, 5.735], [7.659, 0.983, 11.639], [1.36, 10.481, 7.939], [1.685, 6.778, 5.541], [4.086, 1.914, 7.498], [6.538, 9.401, 9.377], [2.929, 4.25, 17.858], [8.206, 0.493, 6.024], [6.148, 6.028, 7.471], [10.281, 6.026, 13.807], [6.993, 0.261, 7.119], [2.572, 7.07, 12.47], [2.979, 9.912, 10.582], [1.627, 2.932, 8.068], [8.802, 3.104, 6.547], [10.306, 9.302, 9.924], [5.395, 8.51, 7.052], [6.852, 3.969, 8.973], [9.438, 3.754, 9.672], [4.384, 9.174, 10.918], [9.749, 0.4, 6.538], [2.838, 5.842, 6.194], [3.202, 2.124, 8.726], [7.57, 6.522, 10.886], [6.224, 7.63, 11.388], [6.639, 9.308, 7.788], [1.596, 1.596, 5.848], [3.655, 2.585, 13.693], [2.412, 4.269, 5.909], [6.405, 10.4, 11.836], [7.598, 1.668, 10.184], [9.667, 7.594, 5.545], [8.064, 9.692, 5.03], [2.852, 6.747, 9.303], [0.899, 9.18, 8.79], [7.376, 5.182, 8.04], [7.84, 6.229, 9.304], [0.242, 4.763, 14.672], [1.495, 6.239, 10.049], [4.615, 6.517, 20.159], [4.285, 8.266, 21.97], [3.136, 10.017, 21.544], [7.094, 4.767, 21.924], [5.256, 3.193, 16.288], [9.538, 8.27, 21.967], [7.136, 10.02, 19.964], [4.94, 3.539, 13.212], [0.472, 1.267, 20.438], [5.376, 6.354, 13.603], [5.729, 4.766, 20.445], [8.468, 9.999, 17.503], [3.139, 3.016, 21.542], [1.841, 4.772, 21.92], [2.911, 1.229, 17.69], [7.142, 6.511, 19.962], [6.925, 3.878, 14.593], [6.575, 10.003, 17.657], [4.612, 3.017, 20.151], [4.611, 10.02, 20.159], [9.864, 6.52, 20.154], [1.84, 1.267, 21.91], [9.537, 4.772, 21.97], [0.084, 7.77, 16.488], [4.053, 8.721, 13.548], [8.392, 6.517, 21.547], [5.727, 1.269, 20.449], [9.535, 1.263, 21.966], [8.391, 3.018, 21.552], [4.559, 9.809, 16.568], [1.887, 3.021, 19.958], [1.606, 4.601, 16.116], [4.156, 2.646, 17.947], [7.142, 3.018, 19.966], [1.694, 9.234, 15.669], [9.863, 3.021, 20.162], [10.273, 1.208, 18.44], [7.165, 7.085, 14.724], [9.857, 10.017, 20.149], [7.096, 8.267, 21.916], [3.6, 6.188, 18.077], [1.887, 10.014, 19.957], [1.891, 6.517, 19.957], [9.277, 2.968, 17.98], [7.292, 6.234, 17.872], [4.281, 1.272, 21.97], [4.855, 4.908, 14.97], [3.139, 6.516, 21.545], [3.271, 8.107, 18.202], [5.084, 10.113, 14.711], [2.573, 9.762, 17.464], [6.733, 8.932, 14.937], [1.119, 6.294, 17.167], [3.024, 3.69, 14.773], [0.478, 4.771, 20.443], [3.898, 1.186, 14.405], [1.844, 8.269, 21.914], [2.53, 4.616, 11.885], [0.444, 8.999, 18.052], [8.39, 10.016, 21.546], [7.093, 1.271, 21.925], [1.891, 8.759, 13.556], [6.222, 8.132, 18.297], [4.284, 4.763, 21.965], [0.476, 8.271, 20.439], [5.725, 8.268, 20.446], [8.621, 4.865, 18.287], [5.704, 1.259, 18.36], [5.476, 5.139, 18.37], [7.911, 2.583, 16.686], [0.396, 3.491, 17.109], [2.194, 9.965, 11.947], [6.459, 1.065, 15.262], [3.528, 5.947, 16.056], [0.342, 3.222, 9.44], [8.606, 7.204, 16.477], [0.626, 7.257, 14.545], [6.266, 5.989, 16.1], [4.426, 7.307, 12.231], [6.751, 3.778, 12.799], [9.781, 10.229, 18.29]]}, "structure_after_r2SCAN": {"cell_angstrom": [10.5, 10.5, 27.0], "elements": "O Si Si O O Si Si O O Si O O O O O O Si Si O O O O O Si O O O O O Si O O Si Si Si O O O O O Si O Si O O Si O Si O O O O O O Si Si Si O Si O Si O O O O O Si Si Si O O O O O Hf O O O O O Hf O Hf O Hf O O O O Hf O O O O O Hf O Hf Hf O Hf O O Hf Hf O O O O Hf O O Hf O O Hf Hf O Hf Hf O Hf Hf O O O Hf O O O O Hf O Hf O O Hf Hf O O O O O O O O Be O O O Al Al Be", "tags": "100010010110110111110011000011111010011100101100100110011100101100100111222212212121221211222221122221211212112212211212111111212112211222111111111111111", "positions_angstrom": [[3.607, 3.242, 9.773], [0.858, 0.258, 6.416], [0.683, 7.931, 6.068], [0.767, 7.976, 7.699], [8.927, 6.247, 13.743], [5.648, 7.048, 6.323], [1.409, 3.101, 6.482], [0.411, 5.746, 12.227], [6.904, 7.275, 5.271], [2.658, 3.224, 11.079], [0.236, 8.759, 12.579], [8.52, 2.298, 7.944], [3.097, 2.201, 12.241], [7.722, 2.204, 12.555], [2.857, 6.079, 7.788], [2.932, 0.837, 9.667], [1.866, 5.911, 11.613], [7.046, 2.545, 15.513], [8.742, 7.7, 11.26], [2.388, 8.677, 9.469], [10.346, 3.455, 6.223], [1.143, 9.414, 5.534], [1.15, 2.96, 10.726], [9.702, 9.016, 11.409], [4.306, 6.373, 5.667], [8.108, 4.556, 6.722], [7.948, 8.412, 7.355], [8.141, 2.042, 5.471], [8.978, 10.436, 11.705], [8.039, 2.895, 9.336], [7.379, 5.205, 11.683], [4.134, 6.767, 10.284], [6.063, 9.226, 10.802], [8.178, 8.204, 5.735], [7.734, 0.951, 11.593], [1.36, 10.481, 7.939], [1.685, 6.778, 5.541], [4.032, 1.878, 7.374], [6.734, 9.412, 9.381], [3.362, 4.24, 17.697], [8.206, 0.493, 6.024], [6.148, 6.028, 7.471], [10.49, 5.914, 13.772], [6.993, 0.261, 7.119], [2.727, 7.049, 12.452], [3.04, 9.987, 10.478], [1.627, 2.932, 8.068], [8.802, 3.104, 6.547], [10.325, 9.285, 9.919], [5.395, 8.51, 7.052], [6.852, 3.969, 8.973], [9.378, 3.63, 9.817], [4.504, 9.375, 10.639], [9.749, 0.4, 6.538], [2.838, 5.842, 6.194], [3.188, 2.152, 8.611], [7.666, 6.543, 10.827], [6.297, 7.65, 11.302], [6.639, 9.308, 7.788], [1.596, 1.596, 5.848], [3.938, 2.607, 13.527], [2.412, 4.269, 5.909], [6.502, 10.348, 11.906], [7.488, 1.598, 10.134], [9.667, 7.594, 5.545], [8.064, 9.692, 5.03], [2.91, 6.81, 9.272], [0.899, 9.18, 8.79], [7.376, 5.182, 8.04], [7.925, 6.232, 9.251], [0.505, 4.68, 14.642], [1.596, 6.257, 10.048], [5.106, 6.456, 19.941], [4.776, 8.205, 21.752], [3.627, 9.956, 21.326], [7.585, 4.706, 21.705], [5.597, 3.131, 16.138], [10.029, 8.209, 21.749], [7.627, 9.959, 19.746], [5.221, 3.554, 13.058], [0.964, 1.206, 20.219], [5.614, 6.351, 13.515], [6.22, 4.705, 20.227], [8.929, 9.865, 17.261], [3.63, 2.955, 21.323], [2.332, 4.711, 21.702], [3.275, 1.183, 17.564], [7.633, 6.45, 19.744], [7.222, 3.83, 14.467], [7.01, 9.919, 17.2], [5.103, 2.956, 19.932], [5.102, 9.958, 19.941], [10.354, 6.459, 19.936], [2.331, 1.206, 21.692], [10.028, 4.711, 21.752], [0.362, 7.791, 16.351], [4.318, 8.707, 13.34], [8.883, 6.456, 21.329], [6.218, 1.208, 20.23], [10.026, 1.202, 21.747], [8.882, 2.957, 21.334], [4.744, 9.791, 16.287], [2.378, 2.96, 19.739], [1.937, 4.613, 16.034], [4.54, 2.574, 17.807], [7.634, 2.956, 19.747], [1.914, 9.21, 15.526], [10.354, 2.96, 19.943], [10.666, 1.138, 18.229], [7.42, 7.097, 14.614], [10.348, 9.956, 19.931], [7.587, 8.206, 21.697], [4.043, 6.168, 17.924], [2.378, 9.953, 19.738], [2.382, 6.455, 19.739], [9.634, 2.91, 17.835], [7.685, 6.178, 17.67], [4.772, 1.21, 21.751], [5.155, 4.859, 14.849], [3.63, 6.455, 21.327], [3.691, 8.078, 18.017], [5.346, 10.098, 14.485], [2.914, 9.721, 17.319], [6.99, 8.938, 15.11], [1.403, 6.31, 16.999], [3.326, 3.667, 14.647], [0.969, 4.71, 20.224], [4.258, 1.202, 14.196], [2.335, 8.208, 21.696], [2.846, 4.669, 11.812], [0.861, 8.916, 17.953], [8.881, 9.955, 21.328], [7.584, 1.21, 21.706], [2.049, 8.74, 13.46], [6.633, 8.102, 18.049], [4.774, 4.702, 21.746], [0.968, 8.21, 20.221], [6.216, 8.207, 20.227], [8.993, 4.806, 18.096], [6.118, 1.153, 18.11], [5.921, 5.062, 18.181], [8.311, 2.529, 16.478], [0.807, 3.53, 17.147], [2.335, 9.966, 11.89], [6.789, 0.978, 15.182], [3.844, 5.94, 15.91], [0.314, 3.251, 9.573], [8.9, 7.17, 16.283], [0.818, 7.2, 14.426], [6.589, 5.94, 15.928], [4.585, 7.226, 12.187], [7.015, 3.782, 12.697], [10.188, 10.16, 18.126]]}, "run_times": ["melt and quench of 2 cells with the learned potential PET-MAD, 64 runs (153 atoms): 2,022 to 5,559 s each on 4 vCPUs (AMD EPYC, Intel Xeon).", "r²SCAN relaxation, 128 runs (153 atoms): 87 to 717 s each on 16 vCPUs (AMD EPYC, Intel Xeon).", "HSE06 single point, 4 runs (153 atoms): 352 to 826 s each on 16 vCPUs (AMD EPYC, Intel Xeon)."]}